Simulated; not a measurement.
{"material": "Si₀.₇₅Ge₀.₂₅/Si₀.₆₂₅Ge₀.₃₇₅ on Si(001)", "family": "junctions of silicon, germanium and tin", "design": {"substrate": "Si", "face": "001", "first": "Si0.75Ge0.25", "second": "Si0.625Ge0.375"}, "junction": "Si₀.₇₅Ge₀.₂₅/Si₀.₆₂₅Ge₀.₃₇₅ on Si(001)", "substrate": "Si", "face": "001", "method": "VASP. Each layer is strained to the substrate's lattice and relaxed in r²SCAN+rVV10. Its band edges are HSE06's, plus the shift that spin–orbit coupling gives the valence edge in r²SCAN. A superlattice of the two, relaxed in r²SCAN, lines them up. An alloy's conduction edge is the centre of its lowest unfolded valley. Its valence edge comes from the centre of its cell's three top levels, split again by the standard three-band formula, with its parents' calculated splitting under this strain and the cell's own strength of spin–orbit coupling.", "check_against_measurements": {"summary": "Against 19 measured junctions on (001), the barrier for holes missed by 0.10 eV on average, which passed narrowly. Most were measured by only one laboratory each, 17 have pure silicon as one side, and only three differ in tin, by up to 10%. The four barriers for electrons all join silicon to alloys with at most 35% germanium, so those in germanium-rich or tin alloys are unchecked, as are junctions of germanium with its tin alloys, the (110) face and the gaps.", "properties": {"barrier for holes": {"bar": "met", "least_change_taken_as_resolved": "0.2 eV"}, "barrier for electrons": {"bar": "missed, with only four measured junctions against the six needed, though those were 0.05 eV off on average", "least_change_taken_as_resolved": "0.2 eV"}}}, "limits": "The atoms are at rest and the interfaces abrupt. Each layer is taken as coherent and uniform, whether or not it could be grown so. This method's gaps are mostly too small, by up to about 0.3 eV in cubic III–V compounds, 0.5 in cubic II–VI ones and 0.9 in ZnO, so it can close a narrow gap that is really open. Against the centre of the top levels in cells of 256 atoms, in r²SCAN without spin–orbit coupling, an alloy's valence edge was mostly within 0.04 eV, but up to 0.12 too low in alloys of very unlike anions, whose highest, partly localised level lay up to 0.18 above it. The small cell also mixes the valleys, so the conduction edge can lie 0.3 eV above the cell's lowest level, and is then uncertain by about 0.1.", "definition": "A barrier is the step in energy that a carrier meets in passing from the first layer into the second, as the mean of the superlattice's two interfaces. For electrons it is the second layer's conduction edge less the first's, and for holes the first layer's valence edge less the second's.", "barriers_eV": {"HSE06": {"electrons": 0.048, "holes": -0.117}, "HSE06 with spin–orbit coupling": {"electrons": 0.048, "holes": -0.127}}, "alignment_as_calculated": "of type II, with electrons in the first layer and holes in the second, whose edges lie 0.81 eV apart, though its smaller barrier is near enough to zero for the method's error to change the type", "first_layer": {"material": "Si0.75Ge0.25", "cell": "one special quasirandom structure of 32 atoms", "unstrained_a_by_Vegards_law_A": 5.486, "mean_strain_in_plane_percent": -0.98, "strain_along_growth_axis_percent": 0.56, "mean_tensile_stress_in_plane_GPa": -1.6, "mean_bond_lengths_A": {"Ge–Ge": 2.42, "Si–Ge": 2.38, "Si–Si": 2.348}, "band_gap_eV": {"HSE06": 0.975, "HSE06 with spin–orbit coupling": 0.935}, "HSE06_valleys_above_conduction_edge_eV": {"Δ": [0.0, 0.0, 0.12], "X": [0.1, 0.12, 0.21], "L": [0.86, 0.87, 0.86, 0.87], "Γ": [2.13]}, "splitting_of_top_two_valence_bands_from_its_parents_under_this_strain_eV": 0.054, "small_cells_own_highest_level_above_the_valence_edge_eV": -0.001, "structure_before_relaxing": {"cell_A": [[7.682, 0.0, 0.0], [0.0, 7.682, 0.0], [0.0, 0.0, 11.074]], "symbols": ["Si", "Si", "Si", "Ge", "Ge", "Si", "Si", "Si", "Si", "Si", "Si", "Si", "Ge", "Si", "Ge", "Si", "Si", "Si", "Si", "Si", "Ge", "Si", "Si", "Si", "Si", "Ge", "Ge", "Si", "Si", "Ge", "Si", "Si"], "positions_A": [[0.0, 0.0, 0.692], [1.92, 0.0, 2.076], [1.92, 1.92, 3.461], [0.0, 1.92, 4.845], [0.0, 0.0, 6.229], [1.92, 0.0, 7.614], [1.92, 1.92, 8.998], [0.0, 1.92, 10.382], [0.0, 3.841, 0.692], [1.92, 3.841, 2.076], [1.92, 5.762, 3.461], [0.0, 5.762, 4.845], [0.0, 3.841, 6.229], [1.92, 3.841, 7.614], [1.92, 5.762, 8.998], [0.0, 5.762, 10.382], [3.841, 0.0, 0.692], [5.762, 0.0, 2.076], [5.762, 1.92, 3.461], [3.841, 1.92, 4.845], [3.841, 0.0, 6.229], [5.762, 0.0, 7.614], [5.762, 1.92, 8.998], [3.841, 1.92, 10.382], [3.841, 3.841, 0.692], [5.762, 3.841, 2.076], [5.762, 5.762, 3.461], [3.841, 5.762, 4.845], [3.841, 3.841, 6.229], [5.762, 3.841, 7.614], [5.762, 5.762, 8.998], [3.841, 5.762, 10.382]]}, "structure_after_relaxing": {"cell_A": [[7.682, 0.0, 0.0], [0.0, 7.682, 0.0], [0.0, 0.0, 11.033]], "symbols": ["Si", "Si", "Si", "Ge", "Ge", "Si", "Si", "Si", "Si", "Si", "Si", "Si", "Ge", "Si", "Ge", "Si", "Si", "Si", "Si", "Si", "Ge", "Si", "Si", "Si", "Si", "Ge", "Ge", "Si", "Si", "Ge", "Si", "Si"], "positions_A": [[0.004, 0.008, 0.696], [1.928, -0.003, 2.059], [1.948, 1.92, 3.406], [0.002, 1.912, 4.779], [0.003, -0.018, 6.235], [1.925, 0.024, 7.614], [1.925, 1.92, 8.973], [0.011, 1.918, 10.343], [0.024, 3.835, 0.669], [1.924, 3.845, 2.053], [1.925, 5.763, 3.429], [0.031, 5.769, 4.81], [0.024, 3.858, 6.206], [1.948, 3.817, 7.593], [1.928, 5.762, 8.978], [-0.015, 5.765, 10.369], [3.837, 0.003, 0.69], [5.754, 0.023, 2.045], [5.732, 1.9, 3.431], [3.836, 1.936, 4.802], [3.838, 0.006, 6.212], [5.757, -0.003, 7.631], [5.759, 1.901, 8.999], [3.832, 1.914, 10.348], [3.818, 3.839, 0.665], [5.759, 3.816, 2.037], [5.758, 5.783, 3.456], [3.81, 5.745, 4.829], [3.817, 3.833, 6.185], [5.732, 3.844, 7.61], [5.755, 5.782, 9.005], [3.857, 5.769, 10.373]]}}, "second_layer": {"material": "Si0.625Ge0.375", "cell": "one special quasirandom structure of 32 atoms", "unstrained_a_by_Vegards_law_A": 5.514, "mean_strain_in_plane_percent": -1.49, "strain_along_growth_axis_percent": 0.84, "mean_tensile_stress_in_plane_GPa": -2.4, "mean_bond_lengths_A": {"Ge–Ge": 2.42, "Si–Ge": 2.379, "Si–Si": 2.345}, "band_gap_eV": {"HSE06": 0.906, "HSE06 with spin–orbit coupling": 0.856}, "HSE06_valleys_above_conduction_edge_eV": {"Δ": [0.0, 0.0, 0.19], "X": [0.15, 0.13, 0.27], "L": [0.74, 0.75, 0.74, 0.75], "Γ": [2.08]}, "splitting_of_top_two_valence_bands_from_its_parents_under_this_strain_eV": 0.073, "small_cells_own_highest_level_above_the_valence_edge_eV": -0.003, "structure_before_relaxing": {"cell_A": [[7.682, 0.0, 0.0], [0.0, 7.682, 0.0], [0.0, 0.0, 11.184]], "symbols": ["Si", "Si", "Si", "Si", "Si", "Si", "Si", "Ge", "Si", "Si", "Si", "Si", "Si", "Si", "Ge", "Ge", "Ge", "Si", "Si", "Si", "Ge", "Si", "Ge", "Ge", "Ge", "Ge", "Ge", "Si", "Ge", "Ge", "Si", "Si"], "positions_A": [[0.0, 0.0, 0.699], [1.92, 0.0, 2.097], [1.92, 1.92, 3.495], [0.0, 1.92, 4.893], [0.0, 0.0, 6.291], [1.92, 0.0, 7.689], [1.92, 1.92, 9.087], [0.0, 1.92, 10.485], [0.0, 3.841, 0.699], [1.92, 3.841, 2.097], [1.92, 5.762, 3.495], [0.0, 5.762, 4.893], [0.0, 3.841, 6.291], [1.92, 3.841, 7.689], [1.92, 5.762, 9.087], [0.0, 5.762, 10.485], [3.841, 0.0, 0.699], [5.762, 0.0, 2.097], [5.762, 1.92, 3.495], [3.841, 1.92, 4.893], [3.841, 0.0, 6.291], [5.762, 0.0, 7.689], [5.762, 1.92, 9.087], [3.841, 1.92, 10.485], [3.841, 3.841, 0.699], [5.762, 3.841, 2.097], [5.762, 5.762, 3.495], [3.841, 5.762, 4.893], [3.841, 3.841, 6.291], [5.762, 3.841, 7.689], [5.762, 5.762, 9.087], [3.841, 5.762, 10.485]]}, "structure_after_relaxing": {"cell_A": [[7.682, 0.0, 0.0], [0.0, 7.682, 0.0], [0.0, 0.0, 11.121]], "symbols": ["Si", "Si", "Si", "Si", "Si", "Si", "Si", "Ge", "Si", "Si", "Si", "Si", "Si", "Si", "Ge", "Ge", "Ge", "Si", "Si", "Si", "Ge", "Si", "Ge", "Ge", "Ge", "Ge", "Ge", "Si", "Ge", "Ge", "Si", "Si"], "positions_A": [[0.009, 0.004, 0.747], [1.897, -0.006, 2.121], [1.91, 1.916, 3.475], [0.004, 1.912, 4.871], [0.007, -0.002, 6.251], [1.895, 0.022, 7.629], [1.903, 1.916, 8.988], [0.039, 1.915, 10.455], [0.029, 3.839, 0.722], [1.897, 3.848, 2.121], [1.906, 5.766, 3.481], [0.036, 5.767, 4.891], [0.026, 3.84, 6.225], [1.894, 3.817, 7.628], [1.93, 5.765, 9.01], [-0.017, 5.769, 10.461], [3.835, -0.021, 0.726], [5.787, 0.024, 2.102], [5.772, 1.896, 3.501], [3.838, 1.91, 4.82], [3.834, 0.003, 6.246], [5.786, -0.028, 7.626], [5.778, 1.896, 9.016], [3.804, 1.914, 10.397], [3.811, 3.865, 0.697], [5.786, 3.815, 2.1], [5.775, 5.787, 3.508], [3.806, 5.769, 4.841], [3.811, 3.836, 6.216], [5.786, 3.872, 7.624], [5.753, 5.787, 9.038], [3.857, 5.772, 10.404]]}}, "superlattice_before_relaxing": {"cell_A": [[7.682, 0.0, 0.0], [0.0, 7.682, 0.0], [0.0, 0.0, 33.231]], "symbols": ["Si", "Si", "Si", "Ge", "Ge", "Si", "Si", "Si", "Si", "Si", "Si", "Si", "Ge", "Si", "Ge", "Si", "Si", "Si", "Si", "Si", "Ge", "Si", "Si", "Si", "Si", "Ge", "Ge", "Si", "Si", "Ge", "Si", "Si", "Si", "Si", "Si", "Ge", "Si", "Si", "Si", "Si", "Si", "Si", "Si", "Si", "Si", "Ge", "Ge", "Si", "Si", "Si", "Si", "Si", "Si", "Si", "Si", "Ge", "Si", "Si", "Si", "Si", "Si", "Si", "Ge", "Ge", "Ge", "Si", "Si", "Si", "Ge", "Si", "Ge", "Ge", "Ge", "Ge", "Ge", "Si", "Ge", "Ge", "Si", "Si", "Si", "Si", "Si", "Si", "Si", "Si", "Si", "Si", "Ge", "Si", "Si", "Si", "Ge", "Ge", "Ge", "Si"], "positions_A": [[0.004, 0.008, 0.696], [1.928, 7.679, 2.059], [1.948, 1.92, 3.406], [0.002, 1.912, 4.779], [0.003, 7.664, 6.235], [1.925, 0.024, 7.614], [1.925, 1.92, 8.973], [0.011, 1.918, 10.343], [0.024, 3.835, 0.669], [1.924, 3.845, 2.053], [1.925, 5.763, 3.429], [0.031, 5.769, 4.81], [0.024, 3.858, 6.206], [1.948, 3.817, 7.593], [1.928, 5.762, 8.978], [7.667, 5.765, 10.369], [3.837, 0.003, 0.69], [5.754, 0.023, 2.045], [5.732, 1.9, 3.431], [3.836, 1.936, 4.802], [3.838, 0.006, 6.212], [5.757, 7.679, 7.631], [5.759, 1.901, 8.999], [3.832, 1.914, 10.348], [3.818, 3.839, 0.665], [5.759, 3.816, 2.037], [5.758, 5.783, 3.456], [3.81, 5.745, 4.829], [3.817, 3.833, 6.185], [5.732, 3.844, 7.61], [5.755, 5.782, 9.005], [3.857, 5.769, 10.373], [0.004, 0.008, 11.729], [1.928, 7.679, 13.092], [1.948, 1.92, 14.44], [0.002, 1.912, 15.812], [0.024, 3.835, 11.703], [1.924, 3.845, 13.086], [1.925, 5.763, 14.462], [0.031, 5.769, 15.843], [3.837, 0.003, 11.723], [5.754, 0.023, 13.078], [5.732, 1.9, 14.464], [3.836, 1.936, 15.835], [3.818, 3.839, 11.698], [5.759, 3.816, 13.07], [5.758, 5.783, 14.489], [3.81, 5.745, 15.862], [0.009, 0.004, 17.296], [1.897, 7.676, 18.67], [1.91, 1.916, 20.025], [0.004, 1.912, 21.421], [0.007, 7.68, 22.8], [1.895, 0.022, 24.179], [1.903, 1.916, 25.538], [0.039, 1.915, 27.005], [0.029, 3.839, 17.271], [1.897, 3.848, 18.671], [1.906, 5.766, 20.03], [0.036, 5.767, 21.441], [0.026, 3.84, 22.774], [1.894, 3.817, 24.177], [1.93, 5.765, 25.559], [7.665, 5.769, 27.01], [3.835, 7.661, 17.275], [5.787, 0.024, 18.651], [5.772, 1.896, 20.05], [3.838, 1.91, 21.37], [3.834, 0.003, 22.796], [5.786, 7.654, 24.175], [5.778, 1.896, 25.565], [3.804, 1.914, 26.946], [3.811, 3.865, 17.246], [5.786, 3.815, 18.65], [5.775, 5.787, 20.057], [3.806, 5.769, 21.391], [3.811, 3.836, 22.766], [5.786, 3.872, 24.174], [5.753, 5.787, 25.587], [3.857, 5.772, 26.954], [0.009, 0.004, 28.417], [1.897, 7.676, 29.791], [1.91, 1.916, 31.146], [0.004, 1.912, 32.542], [0.029, 3.839, 28.392], [1.897, 3.848, 29.791], [1.906, 5.766, 31.151], [0.036, 5.767, 32.562], [3.835, 7.661, 28.396], [5.787, 0.024, 29.772], [5.772, 1.896, 31.171], [3.838, 1.91, 32.491], [3.811, 3.865, 28.367], [5.786, 3.815, 29.771], [5.775, 5.787, 31.178], [3.806, 5.769, 32.512]]}, "superlattice_after_relaxing": {"cell_A": [[7.682, 0.0, 0.0], [0.0, 7.682, 0.0], [0.0, 0.0, 33.231]], "symbols": ["Si", "Si", "Si", "Ge", "Ge", "Si", "Si", "Si", "Si", "Si", "Si", "Si", "Ge", "Si", "Ge", "Si", "Si", "Si", "Si", "Si", "Ge", "Si", "Si", "Si", "Si", "Ge", "Ge", "Si", "Si", "Ge", "Si", "Si", "Si", "Si", "Si", "Ge", "Si", "Si", "Si", "Si", "Si", "Si", "Si", "Si", "Si", "Ge", "Ge", "Si", "Si", "Si", "Si", "Si", "Si", "Si", "Si", "Ge", "Si", "Si", "Si", "Si", "Si", "Si", "Ge", "Ge", "Ge", "Si", "Si", "Si", "Ge", "Si", "Ge", "Ge", "Ge", "Ge", "Ge", "Si", "Ge", "Ge", "Si", "Si", "Si", "Si", "Si", "Si", "Si", "Si", "Si", "Si", "Ge", "Si", "Si", "Si", "Ge", "Ge", "Ge", "Si"], "positions_A": [[0.014, 0.011, 0.7], [1.933, 7.684, 2.063], [1.953, 1.921, 3.411], [-0.003, 1.912, 4.771], [0.002, 7.664, 6.234], [1.927, 0.025, 7.616], [1.927, 1.921, 8.979], [0.011, 1.919, 10.346], [0.035, 3.831, 0.662], [1.927, 3.839, 2.052], [1.928, 5.761, 3.424], [0.031, 5.769, 4.804], [0.023, 3.858, 6.204], [1.95, 3.815, 7.594], [1.93, 5.761, 8.983], [7.665, 5.763, 10.372], [3.826, 0.002, 0.671], [5.748, 0.019, 2.027], [5.728, 1.901, 3.412], [3.842, 1.937, 4.801], [3.84, 0.006, 6.212], [5.756, 7.679, 7.637], [5.757, 1.901, 9.006], [3.832, 1.914, 10.361], [3.806, 3.84, 0.643], [5.755, 3.821, 2.014], [5.756, 5.782, 3.446], [3.811, 5.744, 4.826], [3.819, 3.833, 6.185], [5.73, 3.844, 7.614], [5.753, 5.781, 9.012], [3.859, 5.769, 10.386], [0.003, 0.008, 11.725], [1.917, 7.676, 13.094], [1.936, 1.915, 14.44], [0.017, 1.913, 15.861], [0.024, 3.835, 11.709], [1.919, 3.847, 13.097], [1.913, 5.767, 14.473], [0.036, 5.769, 15.891], [3.839, 0.003, 11.74], [5.766, 0.025, 13.089], [5.747, 1.895, 14.488], [3.825, 1.911, 15.821], [3.819, 3.839, 11.715], [5.764, 3.814, 13.09], [5.771, 5.788, 14.506], [3.808, 5.77, 15.851], [0.015, -0.016, 17.27], [1.894, 7.687, 18.661], [1.902, 1.915, 20.026], [-0.001, 1.912, 21.417], [0.006, 7.678, 22.792], [1.894, 0.023, 24.172], [1.901, 1.916, 25.535], [0.039, 1.915, 27.01], [0.036, 3.856, 17.244], [1.894, 3.835, 18.66], [1.909, 5.766, 20.01], [0.037, 5.767, 21.425], [0.026, 3.843, 22.765], [1.893, 3.817, 24.171], [1.93, 5.765, 25.557], [7.663, 5.77, 27.015], [3.827, 7.69, 17.258], [5.788, 0.018, 18.629], [5.779, 1.895, 20.027], [3.842, 1.91, 21.353], [3.834, 0.004, 22.786], [5.787, 7.653, 24.17], [5.779, 1.896, 25.563], [3.803, 1.914, 26.946], [3.803, 3.832, 17.227], [5.788, 3.82, 18.626], [5.771, 5.787, 20.044], [3.803, 5.769, 21.38], [3.811, 3.834, 22.756], [5.787, 3.874, 24.168], [5.753, 5.788, 25.586], [3.858, 5.772, 26.953], [0.007, 0.004, 28.428], [1.901, 7.672, 29.798], [1.918, 1.916, 31.142], [0.017, 1.911, 32.533], [0.028, 3.84, 28.402], [1.9, 3.853, 29.799], [1.909, 5.768, 31.169], [0.032, 5.772, 32.575], [3.835, 7.66, 28.398], [5.782, 0.027, 29.784], [5.763, 1.895, 31.191], [3.823, 1.913, 32.524], [3.811, 3.867, 28.37], [5.782, 3.813, 29.783], [5.772, 5.788, 31.19], [3.809, 5.769, 32.543]]}, "run_times": ["r²SCAN+rVV10 relaxation of a strained layer in VASP, 2 runs (32 atoms): 1,002 to 1,399 s each on 16 vCPUs (Intel Xeon).", "r²SCAN and HSE06 levels of a strained layer in VASP, 2 runs (32 atoms): 1,385 to 1,446 s each on 16 vCPUs (AMD EPYC).", "r²SCAN levels of a strained layer, without and with spin–orbit coupling, in VASP, 2 runs (32 atoms): 451 to 461 s each on 16 vCPUs (Intel Xeon).", "r²SCAN relaxation of the superlattice in VASP (96 atoms): 542 s on 60 vCPUs (AMD EPYC)."]}